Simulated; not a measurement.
{"formula": "Ce3Am2O10", "space_group": "C2/m", "property": "orbital make-up of the electronic states", "method": {"name": "r²SCAN, with Löwdin's projections of the states", "program": "our DFT code", "known_error": "In our tests on 61 crystals, our DFT code and VASP agreed within 0.05 eV on a centre and 1 point on a share nine times in ten, but another choice of orbitals often changes a share by 10 to 60% of itself, and typically moves a centre by 0.1 eV, or by 0.3 for an early metal's d and 0.7 for a metal's p."}, "notes": ["Our DFT code projects the states on free atoms' orbitals, made orthogonal by Löwdin's method, and our own script averages over energy, so counts and shares are approximate.", "A shell's centre is the mean energy of the middle 80% of its filled states, over all its element's atoms, and its marks are the means around their 10% and 90% points. Its count includes its share of the bonds, so a formally empty shell has one too.", "What a shell has below the lowest energy that is counted, as in the 2s bands of N, O and F, is left out, so its count can be short.", "Energies are from the valence-band top, and states are counted down to −12 eV. A shell may have gaps between its marks, so its centre is a mean and needn't be a level. Weight in a distant band can pull a mark far out, and the centre too.", "In reality the 5f states of Am are much changed by spin–orbit coupling and by correlation, which are left out, so their figures are only a rough guide.", "The shares of the highest filled and the lowest empty state are means over any states that are degenerate with them. Those within 0.3 eV can differ, since a flatter band nearby can outweigh that state.", "The rest of the states lies in shells that aren't named, such as most elements' outer s, or in no orbital, as between the atoms. Most metals' empty p shells aren't projected on, so their neighbours' counts and shares take in part of that weight.", "The d shells of Ce and Am are wide enough to take in part of the neighbours' states, so their weight in the filled states can be too high.", "These states are calculated without spin–orbit coupling, which would split Ce 4f.", "The remaining notes are on the crystal's structure and ground state.", "Nearly all the compounds of Am from which the hull is built are copies of like elements' compounds, so a missing competing phase is likelier than usual.", "A partly filled 5f shell has several states in r²SCAN, and a calculation can end in one that is up to 0.1 eV per atom above the lowest, with another gap and another ranking of the magnetic orders. In our tests against measurement, r²SCAN bound trivalent americium too weakly, by about 0.8 eV for each Am atom, and tetravalent by 0.4. So it can make americium divalent where it really isn't.", "The ground state's moments on americium are the spins alone, without the orbital moments that spin–orbit coupling brings. In trivalent americium, the usual kind, the orbital moment cancels the spin, so americium may really have no moment.", "r²SCAN puts the filled 5f levels of americium too high and the empty ones too low, so the real gap may be much wider than r²SCAN's, as it was by 1.5 to 2 eV in our tests of three dioxides.", "r²SCAN can choose the wrong magnetic order, or give one to a crystal that really has none."], "caution": "The crystal's structure or ground state is in some doubt; see the notes after the results.", "values": {"filled_shells": {"Ce 5d": {"electrons_per_atom": 1.3, "centre_eV": -3.51, "lower_mark_eV": -4.5, "upper_mark_eV": -1.9}, "Ce 4f": {"electrons_per_atom": 0.9, "centre_eV": -1.9, "lower_mark_eV": -3.2, "upper_mark_eV": -0.7}, "Am 6d": {"electrons_per_atom": 1.3, "centre_eV": -3.55, "lower_mark_eV": -4.4, "upper_mark_eV": -2.1}, "Am 5f": {"electrons_per_atom": 5.9, "centre_eV": -1.16, "lower_mark_eV": -2.8, "upper_mark_eV": -0.1}, "O 2p": {"electrons_per_atom": 4.6, "centre_eV": -2.61, "lower_mark_eV": -4.1, "upper_mark_eV": -1.2}}, "shares_within_0.3_eV_of_the_valence_band_top_percent": {"Am 5f": 69, "O 2p": 23, "Ce 4f": 5, "Ce 5d": 1, "the rest": 2}, "shares_within_0.3_eV_of_the_conduction_band_bottom_percent": {"Am 5f": 72, "O 2p": 13, "Ce 4f": 12, "Ce 5d": 1, "the rest": 2}, "shares_of_the_highest_filled_state_percent": {"Am 5f": 55, "O 2p": 36, "Ce 4f": 6, "the rest": 2}, "shares_of_the_lowest_empty_state_percent": {"Am 5f": 72, "O 2p": 12, "Ce 4f": 12, "Ce 5d": 2, "Am 6d": 1, "the rest": 2}}, "structure": {"cell": {"a": 12.104, "b": 5.415, "c": 8.585, "beta": 134.96}, "sites": [["Ce", "2a", 0, 0, 0], ["Ce", "4i", 0.4007, 0, 0.6004], ["Am", "4i", 0.2, 0, 0.8], ["O", "4h", 0, 0.2467, 0.5], ["O", "8j", 0.1018, 0.2502, 0.9005], ["O", "8j", 0.2003, 0.2515, 0.2994]], "relaxed_in": "r²SCAN", "starting_structure": "a guess, made by putting other elements into another crystal's structure, with its cell estimated from like compounds, by learned potentials and a fit to DFT's volumes"}, "ground_state": {"method": "r²SCAN", "program": "our DFT code", "energy_above_hull_meV_per_atom": 13, "magnetic_order": "antiferromagnetic", "kind_of_order_is_decided_in_this_method": false}, "notes_on_the_results": {"notes": ["The remaining notes are on the crystal's structure and ground state.", "The magnetic order is undecided, since the lowest states are too close to rank with confidence.", "The gap depends on the order: in r²SCAN and on the same k-points, another state, with a net moment of 10.0 μB per formula unit, has a gap that is 0.37 eV narrower.", "A distortion to a lower symmetry strains the crystal by up to 1.4% and shifts atoms by up to 0.09 Å, which is averaged out in the structure that is given."]}, "run_times": {"this_property": ["Our DFT code, r²SCAN single point with density of states (30 atoms, 100 k-points, 486-point k-mesh for the density of states, spin-polarised): 21 min on 16 vCPUs (Intel Xeon)."]}}